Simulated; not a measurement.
{"formula": "Ba2Au5Zn5", "space_group": "Pmmm", "property": "electric field gradients and quadrupole couplings", "method": {"name": "r²SCAN", "program": "dft", "known_error": "These runs use's own PAW data, which differ from the ground state's."}, "notes": ["The gradients are for atoms at rest. Vzz is the tensor's principal value of largest size. A coupling is the size of eQVzz/h, for the isotope's tabulated quadrupole moment Q (Stone, IAEA, INDC(NDS)-0833, 2021). A site's number counts its element's sites in the structure's order.", "Spin–orbit coupling is left out, which can move the gradients at and beside Au. In our tests it moved some heavy elements' by next to nothing, and Bi's in Bi₂Se₃ by over half."], "caution": "Some of these results are doubtful; see the notes after them.", "values": {"sites": {"Ba1": {"Vzz_1e21_V_per_m2": 18.4, "asymmetry": 0.03, "isotope": "137Ba", "quadrupole_coupling_size_MHz": 105, "highest_NQR_line_MHz": 52.5}, "Ba2": {"Vzz_1e21_V_per_m2": 15.4, "asymmetry": 0.14, "isotope": "137Ba", "quadrupole_coupling_size_MHz": 87.7, "highest_NQR_line_MHz": 44.0}, "Au1": {"Vzz_1e21_V_per_m2": 27.8, "asymmetry": 0.03, "Vzz_axis": "along b", "isotope": "197Au", "quadrupole_coupling_size_MHz": 368, "highest_NQR_line_MHz": 184}, "Au2": {"Vzz_1e21_V_per_m2": -12.0, "asymmetry": 0.33, "Vzz_axis": "along a", "isotope": "197Au", "quadrupole_coupling_size_MHz": 158, "highest_NQR_line_MHz": 80.5}, "Au3": {"Vzz_1e21_V_per_m2": -9.95, "asymmetry": 0.51, "Vzz_axis": "along a", "isotope": "197Au", "quadrupole_coupling_size_MHz": 132, "highest_NQR_line_MHz": 68.6}, "Zn1": {"Vzz_1e21_V_per_m2": 5.91, "asymmetry": 0.58, "isotope": "67Zn", "quadrupole_coupling_size_MHz": 17.4, "highest_NQR_line_MHz": 4.94}, "Zn2": {"Vzz_1e21_V_per_m2": 6.47, "asymmetry": 0.56, "isotope": "67Zn", "quadrupole_coupling_size_MHz": 19.1, "highest_NQR_line_MHz": 5.43}}}, "structure": {"cell": {"a": 4.287, "b": 5.7, "c": 10.354}, "sites": [["Ba", "1a", 0, 0, 0], ["Ba", "1g", 0, 0.5, 0.5], ["Au", "1d", 0.5, 0, 0.5], ["Au", "2q", 0, 0, 0.3176], ["Au", "2r", 0, 0.5, 0.1684], ["Zn", "1f", 0.5, 0.5, 0], ["Zn", "4v", 0.5, 0.251, 0.2487]], "relaxed_in": "r²SCAN", "starting_structure": "a calculated one from the Alexandria database"}, "ground_state": {"method": "r²SCAN", "program": "dft", "energy_above_hull_meV_per_atom": 96, "magnetic_order": "none"}, "notes_on_the_results": {"notes": ["At Au3, a coarser mesh of k-points changes the gradient by 5%.", "By Löwdin's projections in the DFT code, Au1's d orbitals hold 9.75 electrons, and dxy + dx²−y² − (dxz + dyz)/2 − dz² is −0.01, with z along the axis of Vzz; Au2's d orbitals hold 9.74 electrons, and dxy + dx²−y² − (dxz + dyz)/2 − dz² is +0.03, with z along the axis of Vzz; Au3's d orbitals hold 9.74 electrons, and dxy + dx²−y² − (dxz + dyz)/2 − dz² is +0.02, with z along the axis of Vzz. These counts move charge from anions to cations, so they compare only between sites with like neighbours, and to about 0.03 electron. A positive imbalance makes Vzz more positive, but uneven p orbitals, which aren't counted, often outweigh it.", "The gradient at Au1, Au2 and Au3 is less sure than the known error says. Those of linear gold(I) were 11 to 38% too small, and those of square-planar gold(III) up to 1.9 mm/s off, most of all where the measured one is near zero.", "At Ba1, Ba2, Zn1 and Zn2, a coarser mesh of k-points may change the gradient by up to a quarter, or by 0.04 × 10²¹ V/m² where it is small.", "The remaining notes are on the crystal's structure and ground state.", "The crystal lies 96 meV per atom above another structure of this formula, one built by analogy with a form of Ba₂Ag₅Al₅, in space group Amm2."]}, "run_times": {"this_property": ["r²SCAN single point with electric field gradients (12 atoms, 780 k-points): 64 s on 4 vCPUs (Intel Xeon).", "r²SCAN single point with electric field gradients on a coarser k-mesh as a check (12 atoms, 378 k-points): 95 s on 4 vCPUs (Intel Xeon).", "r²SCAN single point (12 atoms, 378 k-points): 29 s on 16 vCPUs (Intel Xeon).", "Together these used 18 vCPU-minutes."]}}